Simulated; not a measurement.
{"material": "Ta(110) on C(110) (diamond structure)", "family": "metal films on ceramics with which they would react", "design": {"metal": "Ta(110)", "substrate": "diamond(110)"}, "interface": "Ta(110) on C(110) (diamond structure)", "metal_structure": "bcc", "model": "A clean film on a clean face, at 0 K. It is strained to a common cell with at least six of its atoms to a layer, and never to a smaller one or a multiple of that, even where the two lattices match, so it usually meets the face at many different sites. The work of adhesion is the work to part them, or twice the metal's surface energy if that is less. The contact angle follows from it by the Young–Dupré equation.", "method": "r²SCAN+rVV10 with PAW at 450 eV, in the DFT code. The learned potential PET-MAD searched for the face's reconstruction and the film's placing, and DFT relaxed the lowest that it found, with the ceramic's lower half held and the film's outer layers rigid. There is no dipole correction. Each material's crystal and surface energy, and an insulator's band edges, were calculated once beforehand, and aren't among this design's timed runs.", "check_against_measurements": {"summary": "This method failed its check. On 45 pairs that would react, changes in the work of adhesion were 1.3 J/m² from those of liquid drops, mostly read at second hand, where 0.45 was allowed and predicting none gives 0.94. Under half of the large changes had the right sign. The drops' works were divided by 0.78, for temperature. A real drop lies on the products of its reaction, while this film lies on the unreacted crystal. The angle was not scored, and the height and any barrier are unchecked.", "properties": {}}, "work_of_adhesion_J_per_m2": 5.72, "work_to_part_J_per_m2": 6.05, "work_to_part_before_sides_relax_J_per_m2": 7.53, "work_to_part_by_PET_MAD_J_per_m2": 5.6, "given_back_as_sides_relax_J_per_m2": {"film": 0.17, "ceramic": 1.31}, "contact_angle_degrees": 0, "metal_surface_energy_J_per_m2": 2.86, "ceramic_surface_energy_mean_of_both_faces_J_per_m2": 5.98, "first_layer_above_highest_ceramic_atom_angstrom": 1.85, "first_layer_to_nearest_ceramic_atom": {"Ta–C": {"least_angstrom": 2.06, "mean_angstrom": 2.17, "film_atoms": 9, "film_atoms_near_the_least": 9, "near_means_within_angstrom": 0.35}}, "in_the_top_angstrom_of_a_cell_of_the_bare_face": "4 C", "area_angstrom2": 71.6, "film_principal_strains": [0.018, 0.018], "angle_as_laid_between_film_shortest_in_plane_bond_and_face_shortest_repeat_degrees": 35.3, "k_mesh": [3, 3, 1], "electron_barrier_with_HSE06_edges_eV": 4.19, "ceramic_HSE06_gap_on_its_mesh_eV": 5.34, "barrier_range_over_the_middle_atoms_eV": 0.25, "barrier_definition": "The bulk's HSE06 conduction edge, lined up on the electrostatic potential at the slab's middle atoms, less the slab's r²SCAN+rVV10 Fermi level. The range is the span of those atoms' line-ups. That span is between single sites of a thin, relaxed slab, and isn't the mean's error. In 173 test designs the innermost atoms alone moved the mean by at most about 0.25 eV.", "bulk_HSE06_and_r2SCAN_edges_seconds_on_16_CPUs": 7, "structure_relaxed_by_PET_MAD": {"cell_angstrom": [[5.032, 7.116, 0.0], [-5.032, 7.116, 0.0], [0.0, 0.0, 27.279]], "elements": ["C", "C", "C", "C", "C", "C", "C", "C", "C", "C", "C", "C", "C", "C", "C", "C", "C", "C", "C", "C", "C", "C", "C", "C", "C", "C", "C", "C", "C", "C", "C", "C", "C", "C", "C", "C", "C", "C", "C", "C", "C", "C", "C", "C", "C", "C", "C", "C", "C", "C", "C", "C", "C", "C", "C", "C", "C", "C", "C", "C", "C", "C", "C", "C", "C", "C", "C", "C", "C", "C", "C", "C", "C", "C", "C", "C", "C", "C", "C", "C", "C", "C", "C", "C", "C", "C", "C", "C", "C", "C", "C", "C", "C", "C", "C", "C", "C", "C", "C", "C", "C", "C", "C", "C", "C", "C", "C", "C", "C", "C", "C", "C", "Ta", "Ta", "Ta", "Ta", "Ta", "Ta", "Ta", "Ta", "Ta", "Ta", "Ta", "Ta", "Ta", "Ta", "Ta", "Ta", "Ta", "Ta", "Ta", "Ta", "Ta", "Ta", "Ta", "Ta", "Ta", "Ta", "Ta", "Ta", "Ta", "Ta", "Ta", "Ta", "Ta", "Ta", "Ta", "Ta"], "positions_angstrom": [[-1.258, 9.891, 5.503], [3.774, 6.333, 5.503], [-1.258, 2.775, 5.503], [-1.258, 6.333, 5.503], [1.258, 2.775, 5.503], [1.258, 6.333, 5.503], [1.258, 9.891, 5.503], [-3.774, 6.333, 5.503], [-2.516, 7.011, 5.5], [-2.516, 10.569, 5.5], [2.516, 7.011, 5.5], [2.516, 10.569, 5.5], [0.0, 14.127, 5.5], [0.0, 3.453, 5.5], [0.0, 7.011, 5.5], [0.0, 10.569, 5.5], [0.0, 0.923, 6.558], [0.0, 4.481, 6.558], [0.0, 8.039, 6.558], [0.0, 11.598, 6.558], [-2.516, 8.039, 6.558], [2.516, 4.481, 6.558], [2.516, 8.039, 6.558], [-2.516, 4.481, 6.558], [-1.258, 8.861, 6.558], [-1.258, 12.419, 6.558], [3.774, 8.861, 6.558], [-1.258, 5.303, 6.558], [-3.774, 8.861, 6.558], [1.258, 5.303, 6.558], [1.258, 8.861, 6.558], [1.258, 12.419, 6.558], [-1.258, 9.788, 7.852], [3.774, 6.23, 7.852], [-1.258, 2.672, 7.852], [-1.258, 6.23, 7.852], [1.258, 2.672, 7.852], [1.258, 6.23, 7.852], [1.258, 9.788, 7.852], [-3.774, 6.23, 7.852], [-2.516, 7.113, 7.852], [-2.516, 10.671, 7.852], [2.516, 7.113, 7.852], [2.516, 10.671, 7.852], [0.0, 14.229, 7.852], [0.0, 3.555, 7.852], [0.0, 7.113, 7.852], [0.0, 10.671, 7.852], [-0.0, 0.89, 9.108], [-0.0, 4.448, 9.108], [-0.0, 8.006, 9.108], [-0.0, 11.564, 9.108], [-2.516, 8.006, 9.108], [2.516, 4.448, 9.108], [2.516, 8.006, 9.108], [-2.516, 4.448, 9.108], [1.258, 1.779, 9.108], [1.258, 5.337, 9.108], [1.258, 8.895, 9.108], [-3.774, 5.337, 9.108], [-1.258, 8.895, 9.108], [3.774, 5.337, 9.108], [-1.258, 1.779, 9.108], [-1.258, 5.337, 9.108], [-1.259, 9.792, 10.37], [3.774, 6.222, 10.381], [-1.258, 2.668, 10.364], [-1.256, 6.225, 10.366], [1.257, 2.673, 10.377], [1.258, 6.224, 10.379], [1.258, 9.786, 10.354], [-3.775, 6.227, 10.372], [-2.516, 7.116, 10.364], [-2.517, 10.679, 10.38], [2.516, 7.109, 10.369], [2.514, 10.675, 10.366], [0.001, 14.228, 10.377], [0.001, 3.557, 10.371], [-0.001, 7.115, 10.354], [-0.0, 10.677, 10.379], [0.004, 0.903, 11.642], [-0.006, 4.445, 11.641], [0.0, 8.019, 11.597], [0.0, 11.582, 11.661], [-2.511, 8.017, 11.619], [2.511, 4.46, 11.663], [2.519, 8.017, 11.625], [-2.519, 4.463, 11.63], [-3.777, 8.884, 11.642], [1.257, 5.321, 11.659], [1.257, 8.883, 11.597], [1.264, 12.456, 11.644], [-1.262, 8.886, 11.626], [-1.254, 12.443, 11.663], [3.769, 8.886, 11.619], [-1.254, 5.322, 11.629], [-1.275, 9.805, 12.83], [3.797, 6.272, 12.898], [-1.291, 2.672, 12.846], [-1.243, 6.252, 12.861], [1.242, 2.652, 12.911], [1.256, 6.27, 12.902], [1.254, 9.798, 12.767], [-3.737, 6.275, 12.886], [-2.482, 7.114, 12.847], [-2.54, 10.631, 12.896], [2.532, 7.098, 12.83], [2.502, 10.649, 12.862], [0.017, 14.251, 12.911], [-0.037, 3.512, 12.884], [0.004, 7.102, 12.767], [-0.0, 10.63, 12.902], [1.483, 23.952, 14.817], [-0.246, 21.42, 14.815], [2.564, 20.745, 14.866], [-1.89, 19.126, 14.656], [1.045, 18.374, 14.747], [-1.32, 24.625, 14.867], [-0.708, 15.941, 14.727], [-3.084, 22.314, 14.722], [0.203, 26.998, 14.748], [0.897, 25.469, 17.135], [-0.776, 23.071, 17.156], [2.017, 22.294, 17.156], [-2.463, 20.703, 17.041], [0.342, 19.9, 17.133], [3.135, 19.124, 17.168], [-1.331, 17.552, 17.043], [1.464, 16.752, 17.1], [-0.226, 14.381, 17.104], [1.457, 23.87, 19.449], [-0.22, 21.498, 19.449], [2.575, 20.707, 19.449], [-1.898, 19.126, 19.449], [0.898, 18.335, 19.449], [-1.338, 24.66, 19.449], [-0.779, 15.963, 19.449], [-3.016, 22.288, 19.449], [0.339, 27.032, 19.449], [0.898, 25.451, 21.779], [-0.779, 23.079, 21.779], [2.016, 22.288, 21.779], [-2.457, 20.707, 21.779], [0.339, 19.916, 21.779], [3.134, 19.126, 21.779], [-1.338, 17.544, 21.779], [1.457, 16.754, 21.779], [-0.22, 14.382, 21.779]]}, "structure_relaxed_by_DFT": {"cell_angstrom": [[5.032, 7.116, 0.0], [-5.032, 7.116, 0.0], [0.0, 0.0, 27.279]], "elements": ["C", "C", "C", "C", "C", "C", "C", "C", "C", "C", "C", "C", "C", "C", "C", "C", "C", "C", "C", "C", "C", "C", "C", "C", "C", "C", "C", "C", "C", "C", "C", "C", "C", "C", "C", "C", "C", "C", "C", "C", "C", "C", "C", "C", "C", "C", "C", "C", "C", "C", "C", "C", "C", "C", "C", "C", "C", "C", "C", "C", "C", "C", "C", "C", "C", "C", "C", "C", "C", "C", "C", "C", "C", "C", "C", "C", "C", "C", "C", "C", "C", "C", "C", "C", "C", "C", "C", "C", "C", "C", "C", "C", "C", "C", "C", "C", "C", "C", "C", "C", "C", "C", "C", "C", "C", "C", "C", "C", "C", "C", "C", "C", "Ta", "Ta", "Ta", "Ta", "Ta", "Ta", "Ta", "Ta", "Ta", "Ta", "Ta", "Ta", "Ta", "Ta", "Ta", "Ta", "Ta", "Ta", "Ta", "Ta", "Ta", "Ta", "Ta", "Ta", "Ta", "Ta", "Ta", "Ta", "Ta", "Ta", "Ta", "Ta", "Ta", "Ta", "Ta", "Ta"], "positions_angstrom": [[-1.258, 9.891, 5.503], [3.774, 6.333, 5.503], [-1.258, 2.775, 5.503], [-1.258, 6.333, 5.503], [1.258, 2.775, 5.503], [1.258, 6.333, 5.503], [1.258, 9.891, 5.503], [-3.774, 6.333, 5.503], [-2.516, 7.011, 5.5], [-2.516, 10.569, 5.5], [2.516, 7.011, 5.5], [2.516, 10.569, 5.5], [0.0, 14.127, 5.5], [0.0, 3.453, 5.5], [0.0, 7.011, 5.5], [0.0, 10.569, 5.5], [0.0, 0.923, 6.558], [0.0, 4.481, 6.558], [0.0, 8.039, 6.558], [0.0, 11.598, 6.558], [-2.516, 8.039, 6.558], [2.516, 4.481, 6.558], [2.516, 8.039, 6.558], [-2.516, 4.481, 6.558], [-1.258, 8.861, 6.558], [-1.258, 12.419, 6.558], [3.774, 8.861, 6.558], [-1.258, 5.303, 6.558], [-3.774, 8.861, 6.558], [1.258, 5.303, 6.558], [1.258, 8.861, 6.558], [1.258, 12.419, 6.558], [-1.258, 9.788, 7.852], [3.774, 6.23, 7.852], [-1.258, 2.672, 7.852], [-1.258, 6.23, 7.852], [1.258, 2.672, 7.852], [1.258, 6.23, 7.852], [1.258, 9.788, 7.852], [-3.774, 6.23, 7.852], [-2.516, 7.113, 7.852], [-2.516, 10.671, 7.852], [2.516, 7.113, 7.852], [2.516, 10.671, 7.852], [0.0, 14.229, 7.852], [0.0, 3.555, 7.852], [0.0, 7.113, 7.852], [0.0, 10.671, 7.852], [0.0, 0.89, 9.108], [0.0, 4.448, 9.108], [0.0, 8.006, 9.108], [0.0, 11.564, 9.108], [-2.516, 8.006, 9.108], [2.516, 4.448, 9.108], [2.516, 8.006, 9.108], [-2.516, 4.448, 9.108], [1.258, 1.779, 9.108], [1.258, 5.337, 9.108], [1.258, 8.895, 9.108], [-3.774, 5.337, 9.108], [-1.258, 8.895, 9.108], [3.774, 5.337, 9.108], [-1.258, 1.779, 9.108], [-1.258, 5.337, 9.108], [-1.258, 9.794, 10.372], [3.774, 6.221, 10.38], [-1.258, 2.669, 10.358], [-1.257, 6.227, 10.369], [1.256, 2.678, 10.375], [1.258, 6.225, 10.378], [1.259, 9.787, 10.354], [-3.772, 6.224, 10.368], [-2.516, 7.116, 10.359], [-2.516, 10.68, 10.38], [2.517, 7.106, 10.371], [2.515, 10.673, 10.369], [0.003, 14.222, 10.375], [-0.002, 3.561, 10.367], [-0.001, 7.114, 10.354], [0.001, 10.676, 10.379], [0.009, 0.9, 11.624], [-0.006, 4.451, 11.639], [0.0, 8.017, 11.601], [0.002, 11.577, 11.662], [-2.516, 8.018, 11.607], [2.511, 4.457, 11.67], [2.521, 8.012, 11.623], [-2.519, 4.455, 11.638], [-3.782, 8.884, 11.623], [1.257, 5.325, 11.661], [1.258, 8.883, 11.602], [1.265, 12.45, 11.64], [-1.262, 8.889, 11.623], [-1.252, 12.445, 11.67], [3.775, 8.882, 11.606], [-1.254, 5.328, 11.638], [-1.288, 9.783, 12.847], [3.81, 6.268, 12.885], [-1.277, 2.656, 12.822], [-1.256, 6.27, 12.876], [1.235, 2.648, 12.9], [1.26, 6.263, 12.906], [1.247, 9.791, 12.771], [-3.722, 6.259, 12.862], [-2.494, 7.129, 12.826], [-2.552, 10.633, 12.882], [2.547, 7.12, 12.849], [2.515, 10.629, 12.878], [0.025, 14.255, 12.902], [-0.051, 3.524, 12.858], [0.012, 7.108, 12.772], [-0.002, 10.638, 12.907], [1.467, 23.954, 14.815], [-0.239, 21.43, 14.812], [2.565, 20.688, 14.87], [-1.9, 19.13, 14.653], [1.016, 18.397, 14.687], [-1.324, 24.674, 14.87], [-0.756, 15.86, 14.691], [-3.049, 22.388, 14.691], [0.228, 26.964, 14.687], [0.913, 25.492, 17.067], [-0.783, 23.089, 17.086], [2.015, 22.278, 17.082], [-2.474, 20.718, 16.988], [0.323, 19.875, 17.063], [3.134, 19.125, 17.107], [-1.322, 17.535, 16.987], [1.461, 16.768, 17.041], [-0.227, 14.366, 17.039], [1.456, 23.87, 19.318], [-0.221, 21.497, 19.318], [2.574, 20.707, 19.318], [-1.898, 19.125, 19.318], [0.897, 18.335, 19.318], [-1.339, 24.66, 19.318], [-0.78, 15.963, 19.318], [-3.016, 22.288, 19.318], [0.338, 27.032, 19.318], [0.897, 25.451, 21.648], [-0.78, 23.079, 21.648], [2.015, 22.288, 21.648], [-2.457, 20.707, 21.648], [0.338, 19.916, 21.648], [3.134, 19.125, 21.648], [-1.339, 17.544, 21.648], [1.456, 16.753, 21.648], [-0.221, 14.381, 21.648]]}, "work_of_adhesion_is_capped": "The calculated work to part is larger than the metal's own work of cohesion, so the work of adhesion is the latter. The work to part is the interface's, and a margin of under about 0.1 J/m² doesn't settle which would break first.", "notes_on_the_results": {"warnings": ["By PET-MAD's energies of known phases, these two would react, by 0.69 eV an atom. This is their contact before any new phase has grown."]}, "run_times": ["search of a film's placings with PET-MAD (148 atoms): 98 s on 16 vCPUs (AMD EPYC).", "r²SCAN+rVV10 relaxation of a slab, 5 runs (36 to 148 atoms): 34 to 611 s each on 16 vCPUs (Intel Xeon).", "r²SCAN+rVV10 levels of a slab (148 atoms): 71 s on 16 vCPUs (AMD EPYC)."]}